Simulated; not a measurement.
{"formula": "MgP2", "space_group": "P4_32_12", "property": "point defect", "of": {"defect": "C on P's site", "site": ["P", "8b", 0.0191, 0.0225, 0.6272]}, "method": {"name": "r²SCAN supercell at one k-point, searched from several starting structures in PBEsol, corrected for its size, and set against HSE06's band edges", "program": "VASP 6.6.1, with our DFT code for the band edges and the permittivity, and pydefect 0.10.1 for the correction", "known_error": "Twenty-four acceptors' levels were 0.26 eV from measured ones on average, and mostly too deep; formation energies were 0.5 eV off for Schottky and Frenkel pairs, nearly all in halides, and a like calculation of neutral oxygen vacancies was 0.8 eV off."}, "notes": ["Only the nearest neighbours are listed, so longer bonds may be left out.", "The remaining notes are on the crystal's structure and ground state.", "The gap in r²SCAN is typically 20 to 30% too narrow, by our tests."], "caution": "Some of these results are doubtful; see the notes after them.", "structure": {"cell": {"a": 5.31, "c": 19.639}, "sites": [["Mg", "8b", 0.1256, 0.3535, 0.1991], ["P", "8b", 0.0191, 0.0225, 0.6272], ["P", "8b", 0.196, 0.7199, 0.436]], "relaxed_in": "r²SCAN", "starting_structure": "a guess, made by putting other elements into another crystal's structure, and relaxing or resizing it with learned potentials"}, "values": {"host_band_gap_eV": 2.15, "stable_charges": [1, 0, -1], "transition_levels": [{"charges": "+1/0", "above_valence_band_eV": 0.38, "below_conduction_band_eV": 1.77}, {"charges": "0/-1", "above_valence_band_eV": 1.01, "below_conduction_band_eV": 1.15}], "formation_energy_with_fermi_level_at_valence_band_top_eV": {"+1": 2.08, "0": 2.46, "-1": 3.47}, "formation_energy_with_fermi_level_in_mid_gap_eV": 2.39, "growth_for_these_energies": {"favours_the_defect": "most", "chemical_potentials_from_elements_at_0_K_eV": {"C": 0.0, "P": -0.19}, "in_equilibrium_with": ["the phases into which the crystal would decompose, in its place", "elemental C", "solid Mg₃P₂ from the Materials Project", "solid MgP₄ from the Materials Project"]}, "unpaired_electrons": {"+1": 0, "0": 1, "-1": 0}, "capture_of_a_carrier": {"charge_before": 0, "captures": "electron", "zero_phonon_line_eV": 1.15, "relaxation_energy_eV": 0.32, "mean_phonon_energy_meV": 47, "huang_rhys_factor": 6.7, "classical_barrier_to_nonradiative_capture_eV": 0.54, "emission_peak_if_radiative_eV": 0.83, "emission_width_at_300_K_eV": 0.34}}, "ground_state": {"method": "r²SCAN", "program": "our DFT code", "energy_above_hull_meV_per_atom": 60, "magnetic_order": "none"}, "notes_on_the_results": {"notes": ["Charges from +1 to −1 were calculated, in a supercell of 96 atoms whose images lie 10.6 Å apart. There, at one mean-value k-point, away from Γ, VASP relaxed ten defect structures with PBEsol, and then, with r²SCAN, the best at each charge that the defect held. A relaxation stops, often at its first step in the second functional, once it is predicted to gain under 4 meV more in the first or 8 meV in the second, and that gain is counted. One that runs out of steps may have up to 50 meV left. The size correction (after Kumagai and Oba) uses a static permittivity of 8.1 to 8.8 by axis. Of two sites it is on the one that is lowest at a charge of −1, by 0.06 eV in PBEsol. Its other charges were started only there, and on another site its levels may differ.", "Aligned by the mean electrostatic potential, HSE06's valence-band top lies 0.32 eV below r²SCAN's, and its conduction-band bottom 0.16 eV above r²SCAN's, whose gap is 1.67 eV with the supercell's settings. Unless it is said below, a deep level stays put while those edges move, so its depth changes by that edge's shift.", "At a charge of −1, it has 2 P at 1.80 to 1.82 Å and 2 Mg at 2.18 to 2.21 Å, where P had 2 P at 2.17 to 2.22 Å and 2 Mg at 2.57 Å. At a charge of 0, with one unpaired electron and 44% of the atoms' spin on one C, it has 2 P at 1.80 Å and 2 Mg at 2.24 to 2.32 Å, where P had 2 P at 2.17 to 2.22 Å and 2 Mg at 2.57 Å. At a charge of +1, it has 2 P at 1.75 to 1.78 Å and 2 Mg at 2.28 to 2.56 Å, where P had 2 P at 2.17 to 2.22 Å and 2 Mg at 2.57 Å, and lies 0.3 Å off the site.", "These energies put the crystal 60 meV per atom above its competing phases of other formulas, so it is taken as level with them, which narrows the chemical potentials' range or fixes them.", "At a charge of 0 the defect can capture an electron from the conduction-band bottom, which frees 1.15 eV. The atoms then move, by 2.1 amu^½ Å in mass-weighted distance, and give 0.32 eV to phonons, so the emission peaks at 0.83 eV. Of that relaxation, 0.03 eV is the correction for the cell's size, mostly for the ions' polarisation beyond it. The motion and its forces are only those within the cell. By the forces that set off that motion, the phonons' mean energy is 47 meV, and so the Huang–Rhys factor is 6.7. That makes the band 0.29 eV wide at half its height in the cold, and 0.34 eV at 300 K. The two states' parabolas cross 0.54 eV up, which is the classical barrier to capture without light. Any error in HSE06's gap passes into these energies. Stiff modes rule the phonons' mean energy, so the Huang–Rhys factor is a lower bound. In our tests in GaN, this method's emission peaks were 0.15 to 0.9 eV too low.", "No growth is in equilibrium with so unstable a crystal. Its own atoms' chemical potentials are on average 0.06 eV higher than those that are used, and one element's may be many times that, which would shift the formation energies, but not the levels."]}, "run_times": {"this_property": ["Our DFT code, r²SCAN single point (24 atoms, 18 k-points): 14 s on 4 vCPUs (AMD EPYC).", "Our DFT code, HSE06 single point with band energies (24 atoms, 18 k-points, bands at 3 k-points): 2.5 min on 16 vCPUs (Intel Xeon).", "Our DFT code, r²SCAN single point with band energies (24 atoms, 36 k-points, bands at 4 k-points): 16 s on 4 vCPUs (AMD EPYC).", "Our DFT code, r²SCAN DFPT Γ-point phonons, permittivity and Born charges with their ground state (24 atoms, 32 k-points, further k-points of its own for the field's response): 2.0 min on 16 vCPUs (AMD EPYC).", "pydefect, finite-size charge corrections, 11 runs: 2 to 4 s each on 4 vCPUs (AMD EPYC), summing to 31 s.", "Its runs, timed or not, include those on the perfect crystal, and any on an element, but not those behind its hull of competing phases."]}}